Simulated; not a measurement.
{"formula": "NaPuCl6", "space_group": "Fm-3m", "property": "electric field gradients and quadrupole couplings", "method": {"name": "r²SCAN+U (U = 1 eV on Pu)", "program": "dft", "known_error": "In our tests on 74 crystals, none a known magnet or with a U, 83 quadrupole couplings lay typically 10% from the measured ones, but small ones can be far off, and in four salts with nearly degenerate d orbitals Fe's Mössbauer splittings were mostly 1.6 to 3 times too large."}, "notes": ["The gradients are for atoms at rest. Vzz is the tensor's principal value of largest size. A coupling is the size of eQVzz/h, for the isotope's tabulated quadrupole moment Q (Stone, IAEA, INDC(NDS)-0833, 2021).", "Spin–orbit coupling is left out, which can move the gradients at and beside Pu. In our tests it moved some heavy elements' by next to nothing, and Bi's in Bi₂Se₃ by over half.", "The gradients are those of the magnetic state, whose order, uneven filling of the orbitals or slight distortion can give a site a gradient or an asymmetry that the structure's symmetry forbids. Where it makes a site's atoms differ, the largest is given. An NQR line leaves out the hyperfine field of that order, which would split it.", "The remaining notes are on the crystal's structure and ground state.", "r²SCAN+U can choose the wrong magnetic order, or give one to a crystal that really has none."], "caution": "The crystal's structure or ground state is in some doubt; see the notes after the results.", "structure": {"cell": {"a": 10.648}, "sites": [["Na", "4a", 0, 0, 0], ["Pu", "4b", 0.5, 0.5, 0.5], ["Cl", "24e", 0.2638, 0, 0]], "relaxed_in": "r²SCAN+U (U = 1 eV on Pu)", "starting_structure": "a calculated one from the Alexandria database"}, "values": {"sites": {"Na": {"Vzz_1e21_V_per_m2": 0.0}, "Pu": {"Vzz_1e21_V_per_m2": null}, "Cl": {"Vzz_1e21_V_per_m2": 11.0, "asymmetry": 0.0, "Vzz_axis": "along ⟨100⟩ (along its bonds to Na and Pu)", "isotope": "35Cl", "quadrupole_coupling_size_MHz": 21.7, "highest_NQR_line_MHz": 10.8}}}, "ground_state": {"method": "r²SCAN+U", "program": "dft", "energy_above_hull_meV_per_atom": 111, "magnetic_order": "antiferromagnetic"}, "notes_on_the_results": {"notes": ["In 10²¹ V/m², Vzz comes out as +0.07 (asymmetry 0.00) at Pu. That isn't given as a value, since the f shell may be partly filled, and this calculation can't be relied on for which of its orbitals are filled.", "Among the atoms of Cl, Vzz lies along 3 different directions.", "By Löwdin's projections, Cl's p orbital along the axis of Vzz holds 1.66 electrons, and the two across it 1.83 each on average. These counts move charge from anions to cations, so they compare only between sites with like neighbours, and to about 0.03 electron. In our tests an imbalance of under 0.2 electron followed the gradient poorly.", "The remaining notes are on the crystal's structure and ground state.", "The ground state's moments on plutonium are the spins alone, without the orbital moments that spin–orbit coupling brings. The real moments on plutonium, and their order, may be quite different, or they may vanish.", "The spins lie 7.5 Å or more apart and hardly couple, so they would be paramagnetic at all but the lowest temperatures.", "The electrons with a U may settle in several states, and this is the lowest that a search found in this cell."]}, "run_times": {"this_property": ["r²SCAN+U single point with electric field gradients (16 atoms, 64 k-points, spin-polarised): 62 s on 4 vCPUs (Intel Xeon).", "r²SCAN+U single point (16 atoms, 64 k-points, spin-polarised): 79 s on 4 vCPUs (Intel Xeon).", "Together these used 9.4 vCPU-minutes."]}}